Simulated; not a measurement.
{"material": "amorphous Al₃₈La₃₂Hf₃₀ oxide", "nominal_atomic_percent": {"Al": 14.34, "Hf": 11.32, "La": 12.08, "O": 62.26}, "how_its_cells_were_made": "The learned potential PET-MAD-S 1.6 cooled 6 melts of about 98 atoms (starting temperature 4200 to 4500 K) at 92 to 99 K/ps, with its pressure corrected to DFT's, to 45% of their starting temperature, and then to 300 K in a few ps. VASP, in r²SCAN+rVV10 without spin, then relaxed each glass's atoms and volume at 0 K. Springs kept the hot anions from pairing. So fast a quench leaves more disorder than a real glass has, and the composition may really crystallise or unmix.", "cell": "Number 6 of 6. One cell's values scatter about the glass's.", "atoms_in_the_cell": {"Al": 15, "Hf": 11, "La": 11, "O": 61}, "structure": {"method": "A learned potential's quench, last relaxed in r²SCAN+rVV10 by our DFT code.", "cubic_cell_side_angstrom": 10.893, "positions_angstrom": {"Al": [[3.49, 4.82, 5.74], [8.6, 7.93, 10.08], [0.62, 4.11, 0.97], [9.92, 2.05, 0.51], [8.72, 8.89, 7.46], [7.97, 5.12, 5.09], [5.69, 2.27, 1.82], [10.07, 6.65, 6.33], [1.15, 10.83, 4.63], [3.29, 8.65, 5.5], [5.99, 9.62, 8.7], [5.44, 1.58, 9.78], [0.14, 2.15, 6.76], [1.99, 6.5, 7.6], [9.4, 0.01, 9.64]], "Hf": [[2.47, 2.32, 2.27], [0.4, 4.63, 4.22], [9.3, 8.84, 4.39], [5.75, 2.61, 4.63], [5.71, 6.56, 0.5], [10.77, 6.4, 9.56], [5.48, 7.22, 4.06], [6.42, 10.21, 5.18], [7.77, 1.42, 7.45], [1.96, 1.03, 9.93], [3.35, 8.43, 10.25]], "La": [[10.84, 9.48, 1.33], [3.68, 1.13, 6.85], [7.22, 9.89, 1.48], [7.68, 4.0, 10.06], [0.92, 9.53, 7.78], [6.05, 6.61, 7.49], [2.55, 6.48, 2.24], [9.18, 1.83, 3.79], [3.45, 4.39, 9.87], [8.89, 6.01, 2.04], [3.85, 10.1, 2.4]], "O": [[4.36, 2.75, 2.93], [0.3, 6.01, 7.51], [10.14, 8.46, 6.33], [5.04, 8.65, 5.8], [10.24, 7.43, 0.29], [0.16, 9.63, 3.82], [6.03, 10.84, 9.94], [4.79, 8.32, 8.75], [2.92, 0.96, 0.84], [3.76, 1.92, 9.21], [5.62, 0.55, 1.8], [6.97, 5.09, 1.04], [2.19, 8.75, 1.04], [4.78, 6.01, 5.53], [9.64, 3.77, 0.83], [7.76, 8.85, 5.96], [9.39, 2.47, 7.32], [8.18, 10.46, 3.96], [2.4, 10.21, 5.77], [2.74, 10.16, 9.24], [3.62, 6.45, 0.0], [8.87, 1.63, 10.04], [5.61, 2.79, 0.16], [5.7, 5.5, 9.54], [8.43, 6.04, 6.56], [7.38, 7.64, 0.46], [9.07, 8.33, 2.53], [6.97, 2.58, 3.0], [9.18, 4.25, 4.11], [1.36, 1.45, 7.9], [0.78, 2.32, 0.21], [9.62, 0.81, 1.71], [8.82, 9.66, 10.68], [0.95, 4.9, 10.24], [2.13, 0.68, 3.42], [7.35, 6.46, 4.05], [4.94, 6.33, 2.39], [8.78, 6.04, 9.58], [6.07, 10.72, 7.28], [6.44, 2.41, 8.53], [7.39, 8.46, 8.62], [7.28, 1.39, 5.54], [4.9, 0.67, 4.86], [2.52, 4.07, 1.2], [6.72, 4.04, 5.59], [10.87, 0.82, 5.56], [0.24, 10.74, 9.94], [1.77, 7.45, 9.12], [8.95, 10.64, 7.95], [4.06, 3.14, 5.78], [2.37, 5.18, 4.41], [9.89, 8.25, 8.73], [5.98, 9.1, 3.45], [2.24, 7.79, 6.53], [0.64, 3.03, 2.87], [3.37, 8.12, 3.83], [10.43, 6.51, 4.63], [0.65, 3.5, 5.8], [3.12, 5.19, 7.5], [4.9, 8.66, 0.67], [0.41, 5.48, 2.19]]}}, "density": {"method": "The volume that VASP's r²SCAN+rVV10 gave after the learned potential's quench.", "known_error": "It was 4% from the measured density (root mean square) in 45 oxide glasses and dense films.", "g_per_cm3": 6.26}, "thermal_conductivity": {"method": "Calculated by the harmonic theory of Allen and Feldman, in r²SCAN+rVV10 without spin, by our plane-wave PAW DFT code. That relaxed the cell's atoms again at its volume, to 0.003 eV/Å, and found its force constants by perturbation theory, at 500 eV and Γ. They were interpolated to 4×4×4 wavevectors, with the long-ranged forces of the Born charges. A mode's diffusivity sums its couplings to the others by the heat flux, and we gave that sum's delta function a Gaussian's standard deviation of 1.2 meV, which is four spacings of the lower half of the modes. The modes have Bose–Einstein statistics, and the structure is frozen at every temperature. Anharmonicity, the long free paths of sound waves, any electrons' heat and a film's interfaces are left out.", "known_error": "It usually reads low, and it failed its check on films. For about 55 bulk oxide glasses at room temperature, it gave a median 0.8 of the measured value, and 0.65 to 1.1 for eight in ten. About a quarter of those were measured as diffusivities, which we multiplied by our own heat capacities. For 19 oxide and nitride films the median was 0.8 too, but that range was 0.5 to 1.6, and it predicted the changes between one laboratory's films no better than assuming none. In–Zn and In–Ga–Zn oxides read 0.45 to 0.75, and no oxide of Hf or Zr could be checked. Other temperatures are nearly unchecked, and the cold values can be much lower still, as Si₃N₄'s was at 100 K.", "at_300_k_w_per_m_k": 0.747, "along_x_y_and_z_at_300_k_w_per_m_k": [0.789, 0.712, 0.741], "by_temperature_w_per_m_k": {"100 K": 0.357, "150 K": 0.499, "200 K": 0.608, "250 K": 0.689, "300 K": 0.747, "400 K": 0.822, "500 K": 0.864, "600 K": 0.89}}, "dielectric_response": {"method": "Perturbation theory in r²SCAN+rVV10 by our DFT code, on a shifted 2×2×2 mesh, with the ions' part from the harmonic modes at Γ. One soft mode can dominate that part in a cell.", "known_error": "These weren't themselves checked against measurements. In 356 oxide cells both constants were a median 2% above those of a method in VASP, whose static constant erred by about 25% against measured oxides. That one was 1.6 to 1.8 times too high for five of nine films with much La or Zr, and only 0.4 to 0.6 of the four highest measured constants, those of Nb₂O₅, SrTa₂O₆, LaLuO₃ and a bismuth borate.", "electronic_dielectric_constant": 3.71, "static_dielectric_constant": 15.2, "mean_born_charges_e": {"Al": 2.81, "Hf": 4.66, "La": 4.12, "O": -2.27}}, "run_times": ["r²SCAN+rVV10 relaxation, perturbation theory with a field and Allen–Feldman sums in our DFT code (98 atoms): 549 s on 16 vCPUs (AMD EPYC)."]}